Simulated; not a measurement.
{"formula": "Cu2WSe4", "space_group": "P-42m", "property": "orbital make-up of the electronic states", "method": {"name": "r²SCAN+rVV10, with Löwdin's projections of the states", "program": "our DFT code", "known_error": "In our tests on 61 crystals, our DFT code and VASP agreed within 0.05 eV on a centre and 1 point on a share nine times in ten, but another choice of orbitals often changes a share by 10 to 60% of itself, and typically moves a centre by 0.1 eV, or by 0.3 for an early metal's d and 0.7 for a metal's p."}, "notes": ["Our DFT code projects the states on free atoms' orbitals, made orthogonal by Löwdin's method, and our own script averages over energy, so counts and shares are approximate.", "A shell's centre is the mean energy of the middle 80% of its filled states, over all its element's atoms, and its marks are the means around their 10% and 90% points. Its count includes its share of the bonds, so a formally empty shell has one too.", "Energies are from the valence-band top, and states are counted down to −12 eV, or −17 for W 5d and Se 4p. A shell may have gaps between its marks, so its centre is a mean and needn't be a level. Weight in a distant band can pull a mark far out, and the centre too.", "The shares of the highest filled and the lowest empty state are means over any states that are degenerate with them. Those within 0.3 eV can differ, since a flatter band nearby can outweigh that state.", "The rest of the states lies in shells that aren't named, such as most elements' outer s, or in no orbital, as between the atoms. Most metals' empty p shells aren't projected on, so their neighbours' counts and shares take in part of that weight.", "These states are calculated without spin–orbit coupling, which would split Se 4p and W 5d.", "The remaining notes are on the crystal's structure and ground state.", "r²SCAN+rVV10 puts Cu's and Ag's filled d levels too high, so such a compound's gap is typically 0.6 to 1.1 eV too narrow, and can close."], "caution": "The crystal's structure or ground state is in some doubt; see the notes after the results.", "values": {"filled_shells": {"Cu 3d": {"electrons_per_atom": 9.6, "centre_eV": -2.57, "lower_mark_eV": -4.0, "upper_mark_eV": -1.2}, "W 5d": {"electrons_per_atom": 4.9, "centre_eV": -3.5, "lower_mark_eV": null, "upper_mark_eV": -1.6}, "Se 4p": {"electrons_per_atom": 4.5, "centre_eV": -3.1, "lower_mark_eV": -5.1, "upper_mark_eV": -0.6}}, "shares_within_0.3_eV_of_the_valence_band_top_percent": {"Se 4p": 71, "Cu 3d": 26, "W 5d": 1, "the rest": 2}, "shares_within_0.3_eV_of_the_conduction_band_bottom_percent": {"W 5d": 45, "Se 4p": 38, "Cu 3d": 9, "the rest": 8}, "shares_of_the_highest_filled_state_percent": {"Se 4p": 67, "Cu 3d": 31, "the rest": 2}, "shares_of_the_lowest_empty_state_percent": {"W 5d": 42, "Se 4p": 38, "Cu 3d": 10, "the rest": 9}}, "structure": {"cell": {"a": 5.511, "c": 5.514}, "sites": [["Cu", "2e", 0.5, 0, 0], ["W", "1a", 0, 0, 0], ["Se", "4n", 0.2433, 0.2433, 0.2559]], "relaxed_in": "r²SCAN+rVV10", "starting_structure": "a calculated one from the Alexandria database"}, "ground_state": {"method": "r²SCAN+rVV10", "program": "our DFT code", "energy_above_hull_meV_per_atom": 14, "magnetic_order": "none"}, "notes_on_the_results": {"notes": ["Part of W 5d lies far down, among the s bands, which pull its lower mark down to −7.9 eV, so that isn't given as a value.", "The remaining notes are on the crystal's structure and ground state.", "Another structure of this formula, one from the Materials Project in space group I-42m, lies 8 meV per atom below the crystal."]}, "run_times": {"this_property": ["Our DFT code, r²SCAN+rVV10 single point with density of states (7 atoms, 5×5×5 k-mesh, 10×10×10 k-mesh for the density of states): 19 s on 16 vCPUs (AMD EPYC)."]}}